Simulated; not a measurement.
{"formula": "K2NaFeO3", "space_group": "Cmme", "property": "Bader charges", "method": {"name": "r²SCAN+U (U = 2.5 eV on Fe), with Bader's analysis of the density", "program": "our DFT code", "known_error": "In our tests on over 100 crystals, our DFT code's and VASP's mean charges of an element differed by 0.01 e in the median, and by about 0.3 e at most, in perchlorates, where our DFT code's match a calculation with all the electrons."}, "notes": ["Sites are numbered by element in the order of the structure's list, and are given only where an element's atoms differ by 0.05 e or more.", "A Bader charge is not an oxidation state: in a salt it's usually smaller, and in an alloy it also counts how the atoms share the space.", "Our own script averages the atoms' charges, and gives any maximum of the density on a bond between two like atoms of a non-metal or metalloid to those atoms.", "The remaining notes are on the crystal's structure and ground state.", "In our tests on oxides, the gap in r²SCAN with a U missed measured ones by 0.5 eV on average, and was about as often too wide as too narrow.", "r²SCAN+U can choose the wrong magnetic order, or give one to a crystal that really has none."], "structure": {"cell": {"a": 6.209, "b": 10.982, "c": 6.671}, "sites": [["K", "4a", 0.25, 0, 0], ["K", "4g", 0, 0.25, 0.3433], ["Na", "4b", 0.25, 0, 0.5], ["Fe", "4g", 0, 0.25, 0.8342], ["O", "4e", 0.25, 0.25, 0], ["O", "8m", 0, 0.1063, 0.6862]], "relaxed_in": "r²SCAN+U (U = 2.5 eV on Fe)", "starting_structure": "a calculated one from the Materials Project"}, "values": {"mean_charges_e": {"K": 0.81, "Na": 0.85, "Fe": 1.7, "O": -1.39}, "charges_of_unlike_sites_e": {"O1": -1.35, "O2": -1.41}, "mean_basin_volumes_Å3": {"K": 19.9, "Na": 8.9, "Fe": 9.8, "O": 18.5}}, "ground_state": {"method": "r²SCAN+U", "program": "our DFT code", "energy_above_hull_meV_per_atom": 0, "magnetic_order": "antiferromagnetic"}, "run_times": {"this_property": ["Our DFT code, r²SCAN+U single point with Bader charges (28 atoms, 96 k-points, spin-polarised): 27 s on 16 vCPUs (AMD EPYC)."]}}